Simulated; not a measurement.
{"formula": "C7H4N4O3Zn", "space_group": "P2_1/c", "property": "Bader charges", "method": {"name": "r²SCAN+rVV10, with Bader's analysis of the density", "program": "our DFT code", "known_error": "In our tests on over 100 crystals, our DFT code's and VASP's mean charges of an element differed by 0.01 e in the median, and by about 0.3 e at most, in perchlorates, where our DFT code's match a calculation with all the electrons."}, "notes": ["Sites are numbered by element in the order of the structure's list, and are given only where an element's atoms differ by 0.05 e or more.", "A Bader charge is not an oxidation state: in a salt it's usually smaller, and in an alloy it also counts how the atoms share the space.", "Our own script averages the atoms' charges, and gives any maximum of the density on a bond between two like atoms of a non-metal or metalloid to those atoms.", "The remaining notes are on the crystal's structure and ground state.", "The gap in r²SCAN+rVV10 is typically 20 to 30% too narrow, by our tests."], "structure": {"cell": {"a": 9.161, "b": 10.015, "c": 8.663, "beta": 110.17}, "sites": [["Zn", "4e", 0.1669, 0.1916, 0.3431], ["C", "4e", 0.0066, 0.058, 0.7353], ["C", "4e", 0.1159, 0.7076, 0.9395], ["C", "4e", 0.1845, 0.5838, 0.991], ["C", "4e", 0.2834, 0.6867, 0.6526], ["C", "4e", 0.3105, 0.5697, 0.1418], ["C", "4e", 0.3607, 0.1857, 0.1594], ["C", "4e", 0.486, 0.699, 0.3699], ["O", "4e", 0.2359, 0.1929, 0.0387], ["O", "4e", 0.3648, 0.1645, 0.304], ["O", "4e", 0.3784, 0.0327, 0.7067], ["N", "4e", 0.0063, 0.1894, 0.7036], ["N", "4e", 0.1052, 0.0104, 0.3778], ["N", "4e", 0.1653, 0.6746, 0.5166], ["N", "4e", 0.3531, 0.6958, 0.2183], ["H", "4e", 0.0873, 0.0119, 0.8444], ["H", "4e", 0.3344, 0.5983, 0.7231], ["H", "4e", 0.4775, 0.6182, 0.4509], ["H", "4e", 0.4866, 0.707, 0.9331]], "relaxed_in": "r²SCAN+rVV10", "starting_structure": "a measured one from the Crystallography Open Database"}, "values": {"mean_charges_e": {"Zn": 1.33, "C": 1.03, "O": -1.26, "N": -1.32, "H": 0.13}, "charges_of_unlike_sites_e": {"C1": 1.08, "C2": 1.01, "C3": 0.44, "C4": 1.17, "C5": 1.4, "C6": 1.76, "C7": 0.34, "N1": -1.34, "N2": -1.34, "N3": -1.31, "N4": -1.28, "H1": 0.18, "H2": 0.13, "H3": 0.1, "H4": 0.12}, "mean_basin_volumes_Å3": {"Zn": 11.3, "C": 6.9, "O": 16.5, "N": 13.5, "H": 5.6}}, "ground_state": {"method": "r²SCAN+rVV10", "program": "our DFT code", "energy_above_hull_meV_per_atom": 140, "magnetic_order": "none"}, "run_times": {"this_property": ["Our DFT code, r²SCAN+rVV10 single point with Bader charges (76 atoms, 48 k-points): 36 s on 16 vCPUs (AMD EPYC)."]}}